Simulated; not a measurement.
{"formula": "Bi2Te2Se", "space_group": "R-3m", "property": "lattice thermal conductivity", "of": {"temperature_K": 300}, "method": {"name": "the phonons' Boltzmann equation with three-phonon, four-phonon and isotope scattering, and wave-like tunnelling between branches, on forces from r²SCAN+rVV10", "program": "The DFT code, phono3py 4.13 and FourPhonon 1.3, with our own scripts for the force constants", "known_error": "In our test of r²SCAN+rVV10 near 300 K on 14 crystals of layers or chains, and none of molecules, it was typically a factor of 1.4 from the measured value, and mostly too high."}, "notes": ["The crystal is taken as perfectly ordered, and any mixing of its elements on one kind of site, as in a solid solution, would usually lower the conductivity, and greatly if their masses differ widely.", "The conductivity is a mean over directions, for the perfect lattice as it is at 0 K, whether or not that survives to this temperature.", "The force constants were fitted to the forces in 114 randomly displaced supercells, with Born charges found by perturbation theory with r²SCAN.", "Across weak bonds the value is the least sure: in three layered crystals, other random supercells moved it by 11 to 24%, and the ratio of the best direction to the worst by up to 37%.", "The strongest bonds set the cubic forces' share, which says little of a loosely held atom.", "The carriers' medians are weighted by the heat that each mode carries, and that of the free path needn't be the product of the other two. These medians follow whichever modes still carry the heat, so more scattering can raise them.", "The carriers' speed along a direction is only its part that way, and the figures that name no direction are of the mean.", "Branches are counted from the lowest at each wavevector.", "The phonons' mesh has 2,601 wavevectors, and a listed mode's share of the heat is that of all its equivalent wavevectors together. The modes nearest Γ also stand for the longer waves that the mesh misses, so their shares, and those of the lowest frequencies, depend on the mesh.", "Tunnelling between branches is in the conductivity, and is left out of the shares of the heat and of the medians. Tunnelling isn't calculated again for any figure in grains, with one isotope or without four-phonon scattering.", "The grains' walls are taken to scatter every phonon.", "Wavevectors q are in the reciprocal axes of the conventional cell.", "The vibrations are calculated without spin–orbit coupling, which can shift them with such heavy atoms.", "The remaining notes are on the crystal's structure and ground state.", "The ground state's two gaps alone don't show whether spin–orbit coupling has inverted the bands.", "Without spin–orbit coupling, the gap in r²SCAN+rVV10 of a compound of Pb, Bi or Po can be far wider than the real one, as it is in PbTe and Bi₂Te₃.", "With spin–orbit coupling a gap in r²SCAN+rVV10 is usually too narrow, unless the bands are inverted, so it needn't be nearer the real one than the gap without."], "values": {"conductivity_W_per_m_K": 1.9, "conductivity_by_axis_W_per_m_K": {"a": 2.5, "b": 2.5, "c": 0.73}, "isotopically_pure_conductivity_W_per_m_K": 1.9, "conductivity_in_100_nm_grains_W_per_m_K": 1.3, "lattice_thermal_diffusivity_mm2_per_s": 1.5, "isochoric_heat_capacity_MJ_per_m3_K": 1.23, "heat_carriers": {"median_free_path_nm": 40, "median_speed_km_per_s": 1.3, "median_lifetime_ps": 27, "percent_of_heat_capacity_that_carries_half_the_heat": 1.2}, "heat_carriers_along_the_best_direction": {"median_speed_km_per_s": 1.1, "median_lifetime_ps": 24, "percent_of_heat_capacity_that_carries_half_the_heat": 1.0}, "heat_carriers_along_the_worst_direction": {"median_speed_km_per_s": 0.9, "median_lifetime_ps": 88, "percent_of_heat_capacity_that_carries_half_the_heat": 0.1}, "frequency_below_which_heat_is_carried_cm-1": {"50%": 26, "90%": 98}, "percent_of_heat_by_frequency_cm-1": {"0 to 20": 41, "20 to 40": 32, "40 to 60": 11, "60 to 80": 3, "80 to 100": 4, "100 to 120": 6, "over 120": 3}, "percent_of_heat_by_branch": {"1": 25, "2": 23, "3": 29, "4": 3, "5": 4, "6": 2, "7 to 15": 13}, "modes_that_carry_the_most_heat": [{"branch": 3, "at": "q = (1/17, 0, 1/3)", "equivalent_wavevectors": 6, "frequency_cm-1": 16, "speed_km_per_s": 2.7, "lifetime_ps": 120, "percent_of_heat": 4.8}, {"branch": 3, "at": "q = (1/17, 0, 0)", "equivalent_wavevectors": 6, "frequency_cm-1": 16, "speed_km_per_s": 3.0, "lifetime_ps": 73, "percent_of_heat": 4.4}, {"branch": 1, "at": "q = (1/17, 0, 0)", "equivalent_wavevectors": 6, "frequency_cm-1": 7, "speed_km_per_s": 1.5, "lifetime_ps": 140, "percent_of_heat": 2.2}, {"branch": 2, "at": "q = (0, 1/17, 1/3)", "equivalent_wavevectors": 6, "frequency_cm-1": 9, "speed_km_per_s": 1.6, "lifetime_ps": 160, "percent_of_heat": 2.1}, {"branch": 3, "at": "q = (0, 0, 1/3)", "equivalent_wavevectors": 2, "frequency_cm-1": 7, "speed_km_per_s": 2.0, "lifetime_ps": 360, "percent_of_heat": 2.1}, {"branch": 2, "at": "q = (1/17, 0, 0)", "equivalent_wavevectors": 6, "frequency_cm-1": 10, "speed_km_per_s": 1.8, "lifetime_ps": 89, "percent_of_heat": 2.0}, {"branch": 3, "at": "q = (0, 1/17, 1/3)", "equivalent_wavevectors": 6, "frequency_cm-1": 18, "speed_km_per_s": 2.8, "lifetime_ps": 46, "percent_of_heat": 2.0}, {"branch": 1, "at": "q = (0, 1/17, 1/3)", "equivalent_wavevectors": 6, "frequency_cm-1": 8, "speed_km_per_s": 1.2, "lifetime_ps": 230, "percent_of_heat": 2.0}], "heat_capacity_weighted_anharmonic_linewidth_percent_of_frequency": 3.1, "cubic_forces_at_classical_thermal_displacements_percent_of_harmonic": 19, "four_phonon_percent_of_heat_carrying_phonons_scattering": 8, "tunnelling_percent_of_conductivity": 6}, "measured": ["Measured: thermal conductivity 0.013 W/(cm K) (300 K, lattice part, n-type).", "Measured: thermal conductivity 1.26 W/(m K) (in the basal plane, 300 K, less the electrons' part, lattice part).", "Measured: thermal conductivity 1.56 W/(m K).", "Measured: thermal conductivity 1.35 W/(m K) (in the basal plane, 300 K, less the electrons' part, lattice part).", "Measured: thermal conductivity 1.56 W/(m K) (conductivity 0.85e4 S/m).", "Measured: thermal conductivity 0.013 W/(cm K), or 1.3 W/(m K) (300 K, lattice part, n-type)."], "structure": {"cell": {"a": 4.302, "c": 30.935}, "sites": [["Bi", "6c", 0, 0, 0.3931], ["Te", "6c", 0, 0, 0.2168], ["Se", "3a", 0, 0, 0]], "relaxed_in": "r²SCAN+rVV10", "starting_structure": "a calculated one from the Materials Project"}, "ground_state": {"method": "r²SCAN+rVV10", "program": "dft", "energy_above_hull_meV_per_atom": 0, "magnetic_order": "none"}, "notes_on_the_results": {"notes": ["The conductivity would be 10% higher without four-phonon scattering, and 2% lower in the relaxation-time approximation.", "Our own correction for the longest sound waves, which phono3py's mesh samples poorly, gives 10% of the conductivity.", "A separate calculation of its harmonic spectrum, by frozen waves, found no imaginary mode at its own wavevectors."]}, "run_times": {"this_property": ["Drawing of randomly displaced supercells: 1 s on 4 vCPUs (Intel Xeon).", "r²SCAN+rVV10 single point, 72 runs: from 15 s (25 atoms, 12 k-points) to 62 s (20 atoms, 16 k-points) on 16 vCPUs, summing to 31 min.", "r²SCAN+rVV10 single point, 46 runs: from 40 s (20 atoms, 12 k-points) to 2.2 min (25 atoms, 8 k-points) on 4 vCPUs, summing to 51 min.", "r²SCAN DFPT permittivity and Born charges with their ground state (5 atoms, 338 k-points, 3,600-point k-mesh for the field's response in a reduced basis): 20 min on 32 vCPUs (Intel Xeon).", "phono3py and FourPhonon, phonon Boltzmann transport with three-phonon scattering and randomly sampled four-phonon processes, after a fit of force constants to given forces (5 atoms, 2,601 three-phonon q-points): 6.3 min on 16 vCPUs (AMD EPYC).", "Together these used 24 vCPU-hours."]}}